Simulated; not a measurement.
{"formula": "BaCo2Sn2", "space_group": "C2/c", "property": "band gap", "method": {"name": "HSE06, without phonons or spin–orbit coupling", "program": "dft", "known_error": "In our tests HSE06 closed several narrow gaps, of up to 0.3 eV, and an optical one of 0.75 eV. A zero can also be false where the real crystal has a lower symmetry."}, "notes": ["The remaining notes are on the crystal's structure and ground state.", "r²SCAN puts the magnetic metals Cr, Fe and Co too low in energy beside many of their compounds, so one that has been made can seem unstable, most of all where that element is among its competing phases.", "r²SCAN can give a metal moments that are too large, or that the real one lacks, and can choose the wrong order."], "caution": "The crystal's structure or ground state is in some doubt; see the notes after the results.", "structure": {"cell": {"a": 11.275, "b": 6.467, "c": 8.604, "beta": 128.91}, "sites": [["Ba", "4e", 0, 0.1293, 0.25], ["Co", "8f", 0.0985, 0.3863, 0.9757], ["Sn", "8f", 0.191, 0.368, 0.7649]], "relaxed_in": "r²SCAN", "starting_structure": "a guess, made by putting other elements into a known structure and scaling its cell"}, "values": {"band_gap_eV": 0.0}, "ground_state": {"method": "r²SCAN", "program": "dft", "energy_above_hull_meV_per_atom": 280, "band_gap_eV": 0.0, "band_gap_with_spin_orbit_eV": 0.0, "magnetic_order": "antiferromagnetic"}, "notes_on_the_results": {"notes": ["The remaining notes are on the crystal's structure and ground state.", "The crystal's relaxation began in space group P2_1/c with 20 atoms in the primitive cell, and ended within 0.03 Å of the higher symmetry of space group C2/c.", "Started from a learned potential's guess instead, DFT relaxes the crystal into another form, with space group C2/c and 23.38 Å³ per atom, which is 8 meV per atom lower, and which the energy above the hull doesn't count."]}, "run_times": {"this_property": ["HSE06 single point with band energies (10 atoms, 75 k-points, bands at 6 k-points, spin-polarised): 4.2 min on 16 vCPUs (Intel Xeon).", "HSE06 single point (10 atoms, 75 k-points, spin-polarised): 2.1 min on 16 vCPUs (Intel Xeon).", "Together these used 1.7 vCPU-hours."]}}